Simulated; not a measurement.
{"formula": "Pd5GaAs", "space_group": "P4/mmm", "property": "orbital make-up of the electronic states", "method": {"name": "r²SCAN, with Löwdin's projections of the states", "program": "our DFT code", "known_error": "In our tests on 61 crystals, our DFT code and VASP agreed within 0.05 eV on a centre and 1 point on a share nine times in ten, but another choice of orbitals often changes a share by 10 to 60% of itself, and typically moves a centre by 0.1 eV, or by 0.3 for an early metal's d and 0.7 for a metal's p."}, "notes": ["Our DFT code projects the states on free atoms' orbitals, made orthogonal by Löwdin's method, and our own script averages over energy, so counts and shares are approximate.", "A shell's centre is the mean energy of the middle 80% of its filled states, over all its element's atoms, and its marks are the means around their 10% and 90% points. Its count includes its share of the bonds, so a formally empty shell has one too.", "Energies are from the Fermi level, and states are counted down to −12 eV, or −17 for Ga 4s, Ga 4p, As 4s and As 4p. A shell may have gaps between its marks, so its centre is a mean and needn't be a level. Weight in a distant band can pull a mark far out, and the centre too.", "Densities of states are of both spins, and are converged to about 5%, except beside narrow peaks and in dips. Those at the Fermi level are averaged over about 0.1 eV, so beside a steep edge they take in its tail.", "The rest of the states lies in shells that aren't named, such as most elements' outer s, or in no orbital, as between the atoms. Most metals' empty p shells aren't projected on, so their neighbours' counts and shares take in part of that weight."], "structure": {"cell": {"a": 3.957, "c": 6.888}, "sites": [["Pd", "1a", 0, 0, 0], ["Pd", "4i", 0, 0.5, 0.2787], ["Ga", "1c", 0.5, 0.5, 0], ["As", "1b", 0, 0, 0.5]], "relaxed_in": "r²SCAN", "starting_structure": "a calculated one from the Materials Project"}, "values": {"filled_shells": {"Pd 4d": {"electrons_per_atom": 9.2, "centre_eV": -3.18, "lower_mark_eV": -5.3, "upper_mark_eV": -1.4}, "Ga 4s": {"electrons_per_atom": 1.2, "centre_eV": -6.74, "lower_mark_eV": -8.5, "upper_mark_eV": -1.1}, "Ga 4p": {"electrons_per_atom": 2.0, "centre_eV": -4.0, "lower_mark_eV": -6.0, "upper_mark_eV": -1.3}, "As 4s": {"electrons_per_atom": 1.5, "centre_eV": -12.5, "lower_mark_eV": -13.1, "upper_mark_eV": -6.0}, "As 4p": {"electrons_per_atom": 3.5, "centre_eV": -4.92, "lower_mark_eV": -6.6, "upper_mark_eV": -1.0}}, "states_at_the_fermi_level_per_eV_per_atom": 0.12, "mean_states_per_eV_per_atom_in_ranges_from_the_fermi_level": {"−1.5 to 0 eV": 0.64, "−0.3 to 0 eV": 0.12, "0 to 0.3 eV": 0.16, "0 to 1.5 eV": 0.37}, "shares_at_the_fermi_level_percent": {"Pd 4d": 50, "As 4p": 21, "Ga 4p": 14, "Ga 4s": 4, "As 4s": 2, "the rest": 9}, "states_at_the_fermi_level_per_eV_per_atom_of_its_element": {"Pd 4d": 0.086, "Ga 4s": 0.036, "Ga 4p": 0.12, "As 4s": 0.013, "As 4p": 0.18}}, "ground_state": {"method": "r²SCAN", "program": "our DFT code", "energy_above_hull_meV_per_atom": 0, "magnetic_order": "none"}, "notes_on_the_results": {"notes": ["Within 1.5 eV of the Fermi level the density of states, per eV and atom and averaged over about 0.1 eV, is highest (1.35) at −1.15 eV. Within 1.5 eV of the Fermi level it is lowest (0.11) at −0.05 eV."]}, "run_times": {"this_property": ["Our DFT code, r²SCAN single point with density of states (7 atoms, 405 k-points, 2,890-point k-mesh for the density of states): 19 s on 4 vCPUs (AMD EPYC)."]}}